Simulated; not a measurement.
{"formula": "La2Cu2O5", "space_group": "C2/m", "property": "refractive index and optical absorption", "method": {"name": "r²SCAN by independent particles, moved to HSE06's gap, without excitons, local fields, phonons or spin–orbit coupling", "program": "dft", "known_error": "We have no test on magnets, and in our tests on 54 other crystals with direct gaps over 1.2 eV, it missed the refractive index measured below the gap by 3% on average."}, "notes": ["The onsets share the error of HSE06's gap. In our tests on nine magnetic oxides of copper, HSE06's gap was always wider than the measured one, by 1.4 eV on average.", "The remaining notes are on the crystal's structure and ground state.", "r²SCAN can choose the wrong magnetic order, or give one to a crystal that really has none."], "caution": "Some of these results are doubtful; see the notes after them.", "values": {"refractive_index_at_long_wavelengths": 2.3, "electronic_permittivity": 5.38, "refractive_index_at_589_nm": 2.48, "refractive_index_at_589_nm_by_polarisation": {"at 52° from c": 2.0, "at 32° from a": 2.32, "along b": 3.12}, "birefringence_at_long_wavelengths": 0.766, "birefringence_at_589_nm": 1.118, "abbe_number": 7.4, "onset_of_direct_absorption_at_1_per_μm_eV": 3.26, "onset_above_band_gap_eV": 0.31, "onset_of_direct_absorption_at_10_per_μm_eV": 3.27, "direct_absorption_at_589_nm_per_μm": 0, "efficiency_of_an_ideal_solar_cell_0.5_μm_thick_by_direct_absorption_percent": 2.2}, "structure": {"cell": {"a": 13.105, "b": 4.032, "c": 5.105, "beta": 110.34}, "sites": [["La", "4i", 0.3811, 0, 0.6791], ["Cu", "4i", 0.0955, 0, 0.7923], ["O", "2a", 0, 0, 0], ["O", "4i", 0.185, 0, 0.5765], ["O", "4i", 0.4123, 0, 0.2077]], "relaxed_in": "r²SCAN", "starting_structure": "a calculated one from the Alexandria database"}, "ground_state": {"method": "r²SCAN", "program": "dft", "energy_above_hull_meV_per_atom": 26, "magnetic_order": "antiferromagnetic"}, "notes_on_the_results": {"notes": ["Every transition is moved up by 2.06 eV, which makes the least direct gap 3.26 eV, as in HSE06. The band gap in HSE06 is 2.95 eV, and without phonons nothing is absorbed between the two.", "The transition across r²SCAN's least direct gap is weak: its Kane energy 2|p|²/m is 0.15 eV, as a mean over polarisations. No transition at that point up to 3.0 eV higher has a mean Kane energy of 1 eV. But absorption is strong just above that gap, so the transition across the least direct gap doesn't describe the edge.", "The polarisations' onsets lie close together: their spread, from where one reaches 1 per μm to where all do, is 0.04 eV.", "Up to 10 eV, the mean ε₂, smoothed, has peaks of 17 at 3.4 eV and 3.8 at 6.5 eV.", "The mean indices, the absorption, its onsets and the efficiency are from n and k averaged over the three principal polarisations, whose permittivities are the eigenvalues of the complex tensor. The electronic permittivity is the mean of those eigenvalues in the static limit, and so needn't be the mean index squared.", "Sunlight (AM1.5G) offers 2.2 mA/cm² above the band gap of 2.95 eV, of which a film 500 nm thick on a mirror, with no reflection at its front, absorbs 0.9 by direct transitions. With only the radiative loss of a perfect absorber with that gap, a film's efficiency would be 2.2%. With so indirect a gap a real film also absorbs with a phonon's help, as silicon does, and could be far more efficient. That is as uncertain as the absorption near the edge.", "The shift exceeds the gap that it corrects, so the strength of the absorption near the edge is uncertain. Where that absorption is strong, the index is uncertain too, even at long wavelengths. In a magnet one shift for all transitions is crude, and those within an ion's own shell, which colour many such crystals, are missing. r²SCAN misplaces the f levels of La, so the transitions from or to them are unreliable.", "The remaining notes are on the crystal's structure and ground state.", "Another structure of this formula, a measured one (COD 2005541) in space group Pbam, lies 10 meV per atom below the crystal.", "Without a U, the gap in r²SCAN of a compound with moments on an open d shell can be several times too narrow."]}, "run_times": {"this_property": ["HSE06 single point with band energies (18 atoms, 36 k-points, bands at 13 k-points, spin-polarised): 85 s on 16 vCPUs (AMD EPYC).", "r²SCAN single point with independent-particle optics, 2 runs (18 atoms, 160 k-points, spin-polarised): 48 s (1 k-point for the optics, 72 empty bands) and 26 min (103 empty bands) on 16 vCPUs (AMD EPYC).", "Together these used 7.4 vCPU-hours."]}}